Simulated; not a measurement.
{"formula": "TlAgI2", "space_group": "I4/mcm", "property": "refractive index and optical absorption", "method": {"name": "r²SCAN with spin–orbit coupling, by independent particles, with the shift that would give HSE06's gap without the coupling, and without excitons, local fields or phonons", "program": "dft", "known_error": "In our tests it missed 15 measured gaps of compounds of Tl, Pb or Bi by 0.4 eV on average, mostly too low, and eight refractive indices were 4% too high."}, "notes": ["Each transition is smeared by 0.1 eV, which limits how well an onset is placed.", "In our tests on five halides of Tl or Pb, HSE06's gap with the coupling was 0.4 to 1.0 eV narrower than the measured one.", "The remaining notes are on the crystal's structure and ground state.", "r²SCAN+rVV10 puts Cu's and Ag's filled d levels too high, so such a compound's gap is typically 1 to 2 eV too narrow, and can close.", "With spin–orbit coupling a gap in r²SCAN+rVV10 is usually too narrow, so it needn't be nearer the real one than the gap without."], "caution": "Some of these results are doubtful; see the notes after them.", "values": {"refractive_index_at_long_wavelengths": 2.55, "electronic_permittivity": 6.48, "refractive_index_at_589_nm": 2.83, "refractive_index_at_589_nm_by_polarisation": {"across c": 2.82, "along c": 2.87}, "birefringence_at_long_wavelengths": 0.052, "birefringence_at_589_nm": 0.047, "abbe_number": null, "onset_of_direct_absorption_at_1_per_μm_eV": 2.13, "onset_above_band_gap_eV": 0.43, "onset_of_direct_absorption_at_10_per_μm_eV": 3.04, "direct_absorption_at_589_nm_per_μm": 0.93, "efficiency_of_an_ideal_solar_cell_0.5_μm_thick_by_direct_absorption_percent": 17.3}, "structure": {"cell": {"a": 8.285, "c": 7.673}, "sites": [["Tl", "4a", 0, 0, 0.25], ["Ag", "4b", 0, 0.5, 0.25], ["I", "8h", 0.1821, 0.6821, 0]], "relaxed_in": "r²SCAN+rVV10", "starting_structure": "a measured one from the Crystallography Open Database"}, "ground_state": {"method": "r²SCAN+rVV10", "program": "dft", "energy_above_hull_meV_per_atom": 0, "magnetic_order": "none"}, "notes_on_the_results": {"notes": ["Every transition is moved up by 0.22 eV, which without the coupling would make the least direct gap 2.02 eV, as in HSE06. The coupling narrows r²SCAN's least direct gap by 0.32 eV, to 1.48 eV, which the shift makes 1.70 eV. It narrows r²SCAN's band gap by 0.32 eV, and the same change turns the 2.02 eV in HSE06 into 1.70 eV.", "Direct absorption that is under 1 per μm, but can still matter in a thick piece, begins at the least direct gap of 1.70 eV. The absorption at 589 nm is rough: near that height above the edge, a sum on this k-mesh without the coupling is up to 40% off the converged absorption. The absorption that is given below without the coupling is the converged one.", "The polarisations' onsets lie close together: their spread, from where one reaches 1 per μm to where all do, is 0.01 eV.", "Up to 9 eV, the mean ε₂, smoothed, has peaks of 9.0 at 3.9 eV and 7.2 at 6.7 eV.", "Light of 589 nm lies above the direct gap, so the index there is the real part of a complex one, which we haven't tested and which can change fast with the wavelength. The mean index rises by 0.2262 from 656 to 486 nm, for an Abbe number of 8.1, which doesn't count, since the crystal absorbs at or near those wavelengths.", "Sunlight (AM1.5G) offers 22.4 mA/cm² above the band gap of 1.70 eV, of which a film 500 nm thick on a mirror, with no reflection at its front, absorbs 13.5. With only the radiative loss of a perfect absorber with that gap, a film's efficiency would be 17.3%.", "Without the coupling, by the same functional and shift, absorption would reach 1 per μm at 2.72 eV, which is 0.70 eV above its band gap of 2.02 eV; at 589 nm the absorption would be 0.02 per μm and the index 2.69; a film's efficiency would be 8.6%.", "The remaining notes are on the crystal's structure and ground state.", "Learned potentials relaxed some other structures of this formula and put them higher, and DFT didn't calculate them, so one may still be lower."]}, "run_times": {"this_property": ["r²SCAN single point, 2 runs (8 atoms): 7 s (32 k-points) and 9 s (192 k-points) on 4 vCPUs (AMD EPYC).", "r²SCAN single point with band energies, 2 runs (8 atoms, 32 k-points): 5 s (bands at 3 k-points) and 7 s (bands at 36 k-points) on 4 vCPUs (AMD EPYC).", "HSE06 single point (8 atoms, 32 k-points): 11 s on 16 vCPUs (AMD EPYC).", "r²SCAN+SOC single point with band energies (8 atoms, 32 k-points, with a search for the band edges over many further k-points): 13 s on 16 vCPUs (AMD EPYC).", "r²SCAN+SOC single point with independent-particle optics (8 atoms, 5×5×5 k-mesh, 20×20×20 k-mesh for the optics, 92 empty bands): 30 min on 32 vCPUs (AMD EPYC).", "r²SCAN single point with independent-particle optics (8 atoms, 5×5×5 k-mesh, 20×20×20 k-mesh for the optics, 46 empty bands): 3.5 min on 16 vCPUs (AMD EPYC).", "r²SCAN single point with independent-particle optics (8 atoms, 4×4×4 k-mesh, 46 empty bands): 51 s on 4 vCPUs (AMD EPYC).", "Together these used 17 vCPU-hours."]}}